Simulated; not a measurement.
{"formula": "LaRhPdIn", "space_group": "P-3m1", "property": "orbital make-up of the electronic states", "method": {"name": "r²SCAN, with Löwdin's projections of the states", "program": "our DFT code", "known_error": "In our tests on 61 crystals, our DFT code and VASP agreed within 0.05 eV on a centre and 1 point on a share nine times in ten, but another choice of orbitals often changes a share by 10 to 60% of itself, and typically moves a centre by 0.1 eV, or by 0.3 for an early metal's d and 0.7 for a metal's p."}, "notes": ["Our DFT code projects the states on free atoms' orbitals, made orthogonal by Löwdin's method, and our own script averages over energy, so counts and shares are approximate.", "A shell's centre is the mean energy of the middle 80% of its filled states, over all its element's atoms, and its marks are the means around their 10% and 90% points. Its count includes its share of the bonds, so a formally empty shell has one too.", "Energies are from the Fermi level, and states are counted down to −12 eV, or −17 for La 5d, In 5s and In 5p. A shell may have gaps between its marks, so its centre is a mean and needn't be a level. Weight in a distant band can pull a mark far out, and the centre too.", "Densities of states are of both spins, and are converged to about 5%, except beside narrow peaks and in dips. Those at the Fermi level are averaged over about 0.1 eV, so beside a steep edge they take in its tail.", "The rest of the states lies in shells that aren't named, such as most elements' outer s, or in no orbital, as between the atoms. Most metals' empty p shells aren't projected on, so their neighbours' counts and shares take in part of that weight.", "The d shell of La is wide enough to take in part of the neighbours' states, so its weight in the filled states and at the Fermi level can be too high.", "The f shell of La is empty in the free atom, so its count is mixed in from other states, and its weight in the filled states and at the Fermi level depends much on the projection.", "These states are calculated without spin–orbit coupling, which would split In 5p."], "structure": {"cell": {"a": 4.613, "c": 9.381}, "sites": [["La", "2d", "1/3", "2/3", 0.2379], ["Rh", "2d", "1/3", "2/3", 0.9264], ["Pd", "2d", "1/3", "2/3", 0.5725], ["In", "1a", 0, 0, 0], ["In", "1b", 0, 0, 0.5]], "relaxed_in": "r²SCAN", "starting_structure": "a calculated one from the Open Quantum Materials Database"}, "values": {"filled_shells": {"La 5d": {"electrons_per_atom": 2.0, "centre_eV": -2.36, "lower_mark_eV": -5.3, "upper_mark_eV": -0.3}, "La 4f": {"electrons_per_atom": 0.2, "centre_eV": -1.9, "lower_mark_eV": -3.6, "upper_mark_eV": -0.5}, "Rh 4d": {"electrons_per_atom": 8.4, "centre_eV": -2.0, "lower_mark_eV": -3.4, "upper_mark_eV": -0.9}, "Pd 4d": {"electrons_per_atom": 9.3, "centre_eV": -3.02, "lower_mark_eV": -4.1, "upper_mark_eV": -1.9}, "In 5s": {"electrons_per_atom": 1.2, "centre_eV": -6.01, "lower_mark_eV": -7.1, "upper_mark_eV": -1.6}, "In 5p": {"electrons_per_atom": 2.0, "centre_eV": -2.71, "lower_mark_eV": -6.0, "upper_mark_eV": -0.4}}, "states_at_the_fermi_level_per_eV_per_atom": 0.55, "mean_states_per_eV_per_atom_in_ranges_from_the_fermi_level": {"−1.5 to 0 eV": 0.85, "−0.3 to 0 eV": 0.54, "0 to 0.3 eV": 0.5, "0 to 1.5 eV": 0.59}, "shares_at_the_fermi_level_percent": {"La 5d": 33, "In 5p": 22, "Rh 4d": 17, "Pd 4d": 7, "La 4f": 2, "In 5s": 2, "the rest": 16}, "states_at_the_fermi_level_per_eV_per_atom_of_its_element": {"La 5d": 0.71, "La 4f": 0.055, "Rh 4d": 0.38, "Pd 4d": 0.16, "In 5s": 0.044, "In 5p": 0.49}}, "ground_state": {"method": "r²SCAN", "program": "our DFT code", "energy_above_hull_meV_per_atom": 30, "magnetic_order": "none"}, "notes_on_the_results": {"notes": ["Within 1.5 eV of the Fermi level the density of states, per eV and atom and averaged over about 0.1 eV, is highest (1.57) at −1.15 eV. Within 1.5 eV of the Fermi level it is lowest (0.48) at +0.15 eV."]}, "run_times": {"this_property": ["Our DFT code, r²SCAN single point with density of states (8 atoms, 324 k-points, 2,023-point k-mesh for the density of states): 16 s on 16 vCPUs (AMD EPYC)."]}}